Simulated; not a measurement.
{"formula": "C14H12O8S4", "space_group": "P-1", "property": "band gap under pressure", "method": {"name": "r²SCAN+rVV10, from cells of slightly less and more volume with the shape and atoms relaxed, at 0 K", "program": "dft", "known_error": "In our tests of r²SCAN on nine mostly stiff crystals without moments, the gap's dE/d ln V was on average 1.0 eV from the measured one and its dE/dP 7 meV per GPa, though a soft crystal's error per GPa can be many times that."}, "notes": ["Its molecules, chains or layers are only weakly bound to one another, so the modulus, and any slope per GPa, is rough."], "caution": "The crystal's structure or ground state is in some doubt; see the notes after the results.", "structure": {"cell": {"a": 6.841, "b": 7.686, "c": 8.342, "alpha": 103.81, "beta": 98.08, "gamma": 99.48}, "sites": [["C", "2i", 0.0677, 0.2902, 0.0415], ["C", "2i", 0.11, 0.2824, 0.3464], ["C", "2i", 0.138, 0.8253, 0.0186], ["C", "2i", 0.1634, 0.7526, 0.5157], ["C", "2i", 0.1789, 0.3253, 0.1975], ["C", "2i", 0.4238, 0.905, 0.2358], ["C", "2i", 0.4215, 0.4543, 0.0245], ["H", "2i", 0.0784, 0.672, 0.3929], ["H", "2i", 0.1629, 0.8974, 0.5295], ["H", "2i", 0.3166, 0.7295, 0.5332], ["H", "2i", 0.4028, 0.0372, 0.3065], ["H", "2i", 0.4924, 0.8336, 0.3194], ["H", "2i", 0.4859, 0.0773, 0.8588], ["O", "2i", 0.0763, 0.693, 0.6459], ["O", "2i", 0.2106, 0.941, 0.956], ["O", "2i", 0.2172, 0.2364, 0.4513], ["O", "2i", 0.2274, 0.7905, 0.1575], ["S", "2i", 0.1885, 0.3562, 0.8894], ["S", "2i", 0.4331, 0.4258, 0.2284]], "relaxed_in": "r²SCAN+rVV10", "starting_structure": "a measured one from the Crystallography Open Database"}, "values": {"gap_slope_with_pressure_meV_per_GPa": -128, "gap_slope_with_log_volume_eV": 1.51, "least_direct_gap_slope_with_log_volume_eV": 1.32, "hydrostatic_bulk_modulus_GPa": 11.8}, "ground_state": {"method": "r²SCAN+rVV10", "program": "dft", "energy_above_hull_meV_per_atom": 278, "band_gap_eV": 0.89, "magnetic_order": "none"}, "notes_on_the_results": {"notes": ["With 2% less and more volume (steps of 0.02 in ln V), and the shape and atoms relaxed, the pressure changes by +0.26 and −0.22 GPa, which is a bulk modulus of 11.8 GPa. Each 1% of volume changes a by 0.19%, b by 0.52% and c by 0.24%, and the angles too.", "The r²SCAN+rVV10 gap changes by −30 meV when squeezed and by +31 meV when stretched, so dE/d ln V is 1.51 eV and dE/dP is −127.7 meV per GPa.", "The least direct gap changes by −26 meV when squeezed and by +27 meV when stretched, so its dE/d ln V is 1.32 eV and its dE/dP is −111.3 meV per GPa.", "The remaining notes are on the crystal's structure and ground state.", "Its volume ends 5% smaller than in the measured structure from which it began. The calculation leaves out thermal and zero-point expansion.", "In our tests on crystals of molecules, so narrow a gap in r²SCAN+rVV10 was typically 25 to 40% narrower than HSE06's, which may itself be too narrow."]}, "run_times": {"this_property": ["r²SCAN+rVV10 relaxation in a fixed cell, 11 runs (38 atoms, 120 k-points): from 23 s (1 step) to 3.1 min (10 steps) on 16 vCPUs, summing to 15 min.", "r²SCAN+rVV10 single point with band energies, 3 runs (38 atoms, 60 k-points): from 13 s (bands at 54 k-points) to 15 s (bands at 50 k-points) on 16 vCPUs, summing to 43 s.", "Together these used 4.2 vCPU-hours."]}}